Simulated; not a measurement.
{"formula": "Sb4AsTe7", "space_group": "P-3m1", "property": "electric field gradients and quadrupole couplings", "method": {"name": "r²SCAN+rVV10", "program": "dft", "known_error": "In our tests on 74 crystals, 83 quadrupole couplings of various elements lay typically 10% from the measured ones, and within 25% four times in five, though small ones can be far off."}, "notes": ["Spin–orbit coupling is left out, which can move the gradients at and beside Sb and Te. In our tests it moved some heavy elements' by next to nothing, and Bi's in Bi₂Se₃ by over half."], "caution": "Some of these results are doubtful; see the notes after them.", "structure": {"cell": {"a": 4.329, "c": 23.265}, "sites": [["Sb", "2d", "1/3", "2/3", 0.1508], ["Sb", "2d", "1/3", "2/3", 0.4162], ["As", "1a", 0, 0, 0], ["Te", "1b", 0, 0, 0.5], ["Te", "2c", 0, 0, 0.2215], ["Te", "2d", "1/3", "2/3", 0.6561], ["Te", "2d", "1/3", "2/3", 0.9322]], "relaxed_in": "r²SCAN+rVV10", "starting_structure": "a calculated one from the Alexandria database"}, "values": {"sites": null}, "ground_state": {"method": "r²SCAN+rVV10", "program": "dft", "energy_above_hull_meV_per_atom": 47, "magnetic_order": "none"}, "notes_on_the_results": {"notes": ["The gradients are for atoms at rest. Vzz is the tensor's principal value of largest size, in 10²¹ V/m², and η its asymmetry. C_Q is the size of eQVzz/h, for ⁷⁵As, which has spin 3/2 and Q = +311 mb (Stone, IAEA, INDC(NDS)-0833, 2021). A site's number counts its element's sites in the structure's order. None is given as a value, since a gradient at As didn't settle.", "The gradient at As didn't settle, since its Vzz of about −0.91 changes by 0.87 on a coarser mesh of k-points.", "Vzz at other sites: Sb1 +0.07, Sb2 +0.16, Te1 +9.37, Te2 −6.38, Te3 −4.03, Te4 −2.15. Vzz at Sb is unsure, since it changes much with the k-points.", "At another element's site that isn't called unsure, a coarser mesh of k-points may change the gradient by up to a quarter, or by 0.04 × 10²¹ V/m² where it is small."]}, "run_times": {"this_property": ["r²SCAN+rVV10 single point with electric field gradients, 2 runs (12 atoms): 15 s (288 k-points) and 23 s (576 k-points) on 16 vCPUs (AMD EPYC)."]}}